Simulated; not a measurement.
{"series": "on α-cristobalite SiO₂(101) with 4.9 single silanols per nm²: first AlMe₂Cl monomer binds at O–H and loses Me as CH₄; and in this step HY replaces the grafted group's Cl with Y, releasing HCl", "what_changes": "the molecule HY", "about": "These values are gathered from the members' own records, and the series may have further members that aren't given here. A pair of members is compared in the methods that have both. The methods disagree on it if two put it in opposite orders, each by more than any stated margin, and it's otherwise too close to tell if one is within that margin. Signs are counted likewise. A percentage is null where the mean size is within the margin. Agreement between methods doesn't show that they're right.", "quantities": [{"quantity": "the adsorption energy, in eV", "methods_and_checks": ["Plane-wave PAW DFT on slabs in VASP 6.6.1, with no zero-point terms. A learned potential proposed the structures, r²SCAN+rVV10 converged them, and any other method is a single point on those. This sort of step missed our check against measurements. Against 4 measured apparent activation energies, of silanes with silica's OH and of water with Al–CH₃, with zero-point terms added, r²SCAN+rVV10 was off by 0.27 eV on average (31% of their mean size), and too low in 2. On the same structures the error was 0.26 eV (30%) in HSE06-D3(BJ), 0.28 eV (33%) in rev-vdW-DF2, 0.48 eV (56%) in RPBE. Of 5 differences over 0.3 eV between those cases, r²SCAN+rVV10 had the right sign in 3, and was off by 0.45 eV (55%) on average. One reference was measured in supercritical CO₂, and one is our slope through two measured rates. No barrier of a metal precursor, or on a nitride, was checked. As a rough test of energies, one molecule's ligand exchanges in r²SCAN+rVV10 released this share of a whole cycle's measured heat, which includes the film's condensation: 72% for Al₂O₃. These checks, and any counts of repeated searches, are from calculations in our DFT code, another code. On our DFT code's structures for 81 cases, VASP's barriers and energies differed from that code's by a mean 0.016 eV in r²SCAN+rVV10 (1.4% of their mean size), by 0.009 eV or less in HSE06-D3(BJ) and RPBE (under 1%), and by 0.031 eV in rev-vdW-DF2 (3%). In the 38 quickest of 64 cases that were repeated whole, r²SCAN+rVV10's values differed by a median 0.013 eV (1%). But three of those searches ended with another path or site, and had values up to fourfold, or 1.5 eV, apart. RPBE has no dispersion term, so can put a state that dispersion binds, as it does a large adsorbed molecule, far too high. The methods' agreement is therefore also counted without it. A value “on a cluster” is a hybrid's on the slab, corrected to the named method on a cluster that is cut from it, and so isn't independent of that hybrid's."], "members": [{"member": "H₂O", "note": "Its own record lists a doubt. In its adsorbed state a bond of the surface's own has already changed.", "r²SCAN+rVV10": -1.14, "CCSD(T) on a cluster": -1.06, "HSE06-D3(BJ)": -1.11, "rev-vdW-DF2": -1.02, "RPBE": -0.82, "ωB97M-V on a cluster": -1.09}, {"member": "NH₃", "note": "Its own record lists a doubt. In its adsorbed state a bond of the surface's own has already changed.", "r²SCAN+rVV10": -1.27, "CCSD(T) on a cluster": -1.23, "HSE06-D3(BJ)": -1.3, "rev-vdW-DF2": -1.18, "RPBE": -1.01, "ωB97M-V on a cluster": -1.24}], "agreement": {"margin": 0.03, "all methods but CCSD(T) on a cluster and RPBE and ωB97M-V on a cluster": {"on_each_member's_sign": {"agree": 2, "disagree": 0}, "on_each_pair's_order": {"agree": 1, "disagree": 0}}, "all methods": {"on_each_member's_sign": {"agree": 2, "disagree": 0}, "on_each_pair's_order": {"agree": 1, "disagree": 0}}, "HSE06-D3(BJ) against r²SCAN+rVV10": {"on_each_member's_sign": {"agree": 2, "disagree": 0}, "on_each_pair's_order": {"agree": 1, "disagree": 0}, "mean_difference": 0.0, "mean_absolute_difference_as_percent_of_the_mean_size": 2.5, "mean_absolute_difference_in_changes_between_members_as_percent_of_their_mean_size": 46.2}, "rev-vdW-DF2 against r²SCAN+rVV10": {"on_each_member's_sign": {"agree": 2, "disagree": 0}, "on_each_pair's_order": {"agree": 1, "disagree": 0}, "mean_difference": 0.105, "mean_absolute_difference_as_percent_of_the_mean_size": 8.7, "mean_absolute_difference_in_changes_between_members_as_percent_of_their_mean_size": 23.1}, "CCSD(T) on a cluster against r²SCAN+rVV10": {"on_each_member's_sign": {"agree": 2, "disagree": 0}, "on_each_pair's_order": {"agree": 1, "disagree": 0}, "mean_difference": 0.06, "mean_absolute_difference_as_percent_of_the_mean_size": 5.0, "mean_absolute_difference_in_changes_between_members_as_percent_of_their_mean_size": 30.8}, "RPBE against r²SCAN+rVV10": {"on_each_member's_sign": {"agree": 2, "disagree": 0}, "on_each_pair's_order": {"agree": 1, "disagree": 0}, "mean_difference": 0.29, "mean_absolute_difference_as_percent_of_the_mean_size": 24.1, "mean_absolute_difference_in_changes_between_members_as_percent_of_their_mean_size": 46.2}, "ωB97M-V on a cluster against r²SCAN+rVV10": {"on_each_member's_sign": {"agree": 2, "disagree": 0}, "on_each_pair's_order": {"agree": 1, "disagree": 0}, "mean_difference": 0.04, "mean_absolute_difference_as_percent_of_the_mean_size": 3.3, "mean_absolute_difference_in_changes_between_members_as_percent_of_their_mean_size": 15.4}}}, {"quantity": "the reaction energy, in eV", "methods_and_checks": ["Plane-wave PAW DFT on slabs in VASP 6.6.1, with no zero-point terms. A learned potential proposed the structures, r²SCAN+rVV10 converged them, and any other method is a single point on those. This sort of step missed our check against measurements. Against 4 measured apparent activation energies, of silanes with silica's OH and of water with Al–CH₃, with zero-point terms added, r²SCAN+rVV10 was off by 0.27 eV on average (31% of their mean size), and too low in 2. On the same structures the error was 0.26 eV (30%) in HSE06-D3(BJ), 0.28 eV (33%) in rev-vdW-DF2, 0.48 eV (56%) in RPBE. Of 5 differences over 0.3 eV between those cases, r²SCAN+rVV10 had the right sign in 3, and was off by 0.45 eV (55%) on average. One reference was measured in supercritical CO₂, and one is our slope through two measured rates. No barrier of a metal precursor, or on a nitride, was checked. As a rough test of energies, one molecule's ligand exchanges in r²SCAN+rVV10 released this share of a whole cycle's measured heat, which includes the film's condensation: 72% for Al₂O₃. These checks, and any counts of repeated searches, are from calculations in our DFT code, another code. On our DFT code's structures for 81 cases, VASP's barriers and energies differed from that code's by a mean 0.016 eV in r²SCAN+rVV10 (1.4% of their mean size), by 0.009 eV or less in HSE06-D3(BJ) and RPBE (under 1%), and by 0.031 eV in rev-vdW-DF2 (3%). In the 38 quickest of 64 cases that were repeated whole, r²SCAN+rVV10's values differed by a median 0.013 eV (1%). But three of those searches ended with another path or site, and had values up to fourfold, or 1.5 eV, apart. RPBE has no dispersion term, so can put a state that dispersion binds, as it does a large adsorbed molecule, far too high. The methods' agreement is therefore also counted without it. A value “on a cluster” is a hybrid's on the slab, corrected to the named method on a cluster that is cut from it, and so isn't independent of that hybrid's."], "members": [{"member": "H₂O", "note": "Its own record lists a doubt.", "r²SCAN+rVV10": 0.14, "CCSD(T) on a cluster": 0.14, "HSE06-D3(BJ)": 0.22, "rev-vdW-DF2": 0.13, "RPBE": 0.12, "ωB97M-V on a cluster": 0.16}, {"member": "NH₃", "note": "Its own record lists a doubt.", "r²SCAN+rVV10": 0.81, "HSE06-D3(BJ)": 0.83, "rev-vdW-DF2": 0.75, "RPBE": 0.78}], "agreement": {"margin": 0.03, "all methods but CCSD(T) on a cluster and RPBE and ωB97M-V on a cluster": {"on_each_member's_sign": {"agree": 2, "disagree": 0}, "on_each_pair's_order": {"agree": 1, "disagree": 0}}, "all methods": {"on_each_member's_sign": {"agree": 2, "disagree": 0}, "on_each_pair's_order": {"agree": 1, "disagree": 0}}, "HSE06-D3(BJ) against r²SCAN+rVV10": {"on_each_member's_sign": {"agree": 2, "disagree": 0}, "on_each_pair's_order": {"agree": 1, "disagree": 0}, "mean_difference": 0.05, "mean_absolute_difference_as_percent_of_the_mean_size": 10.5, "mean_absolute_difference_in_changes_between_members_as_percent_of_their_mean_size": 9.0}, "rev-vdW-DF2 against r²SCAN+rVV10": {"on_each_member's_sign": {"agree": 2, "disagree": 0}, "on_each_pair's_order": {"agree": 1, "disagree": 0}, "mean_difference": -0.035, "mean_absolute_difference_as_percent_of_the_mean_size": 7.4, "mean_absolute_difference_in_changes_between_members_as_percent_of_their_mean_size": 7.5}, "RPBE against r²SCAN+rVV10": {"on_each_member's_sign": {"agree": 2, "disagree": 0}, "on_each_pair's_order": {"agree": 1, "disagree": 0}, "mean_difference": -0.025, "mean_absolute_difference_as_percent_of_the_mean_size": 5.3, "mean_absolute_difference_in_changes_between_members_as_percent_of_their_mean_size": 1.5}}}]}